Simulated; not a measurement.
{"formula": "Mg4In5Bi", "space_group": "Pmmm", "property": "optical response and colour of a metal", "method": {"name": "r²SCAN", "program": "dft", "known_error": "In our tests on 21 metals, its reflectance near 633 nm missed the measured one by 4 percentage points in the median, but by 19 to 28 in copper, TiN and AuAl₂, and in an earlier test by 38 in VN."}, "notes": ["The spectrum is that of independent particles, without local fields or spin–orbit coupling. The free electrons' damping isn't calculated, but taken as 0.1 eV. The transitions between bands are smeared by 0.1 eV, and their lifetimes, which would smooth peaks and dips, are left out.", "A reflectance is a flat surface's at normal incidence, and the colour is that of its mirror reflection in daylight. They and ε are means over polarisations. The film is free-standing and has that mean ε, and the sunlight is AM1.5G. The sphere is far smaller than the wavelength, and a value for a range is a mean over photon energy.", "The lowest plasmon is taken as the first energy at which ε₁ rises through zero with an ε₂ under 2, or under 5 if that zero is sharp. The strongest peak of energy loss can lie far higher. Over 8 eV ε₁ often grazes zero, so the plasmon can be many eV wide, and another zero could have counted. Its energy hasn't been tested against measurement."], "values": {"unscreened_plasma_energy_of_free_electrons_eV": 6.98, "least_unscreened_plasma_energy_over_polarisations_eV": 6.75, "polarisation_of_plasmon_and_onset": "none, as they are those of the mean ε", "lowest_plasmon_eV": 11.54, "interband_onset_eV": null, "reflectance_percent": {"450 nm": 86, "550 nm": 85, "633 nm": 84, "650 nm": 84}, "permittivity_at_633_nm": {"ε1": -36, "ε2": 23}, "interband_ε2": {"0.5 eV": 184, "0.75 eV": 104, "1 eV": 64, "1.25 eV": 45, "1.5 eV": 34, "2 eV": 21, "3 eV": 6.2, "5 eV": 1.3}, "plasmonic_quality_−ε1/ε2_at_633_nm": 1.5, "colour_CIELAB": {"L*": 94, "a*": 0, "b*": -1, "C*": 1}, "sunlight_absorbed_by_an_opaque_piece_percent": 15, "daylight_through_a_10_nm_film_percent": 14, "width_of_hyperbolic_range_eV": 0.0, "absorption_of_a_small_sphere_in_water_um2_per_um3": {"400 to 700 nm": 5.3, "700 to 1350 nm": 1.6}, "mean_interband_ε2_from_800_to_2500_nm": 76}, "structure": {"cell": {"a": 3.282, "b": 4.444, "c": 16.679}, "sites": [["Mg", "2q", 0, 0, 0.0955], ["Mg", "2q", 0, 0, 0.2877], ["In", "1f", 0.5, 0.5, 0], ["In", "2t", 0.5, 0.5, 0.1921], ["In", "2t", 0.5, 0.5, 0.3842], ["Bi", "1c", 0, 0, 0.5]], "relaxed_in": "r²SCAN", "starting_structure": "a calculated one from the Alexandria database"}, "ground_state": {"method": "r²SCAN", "program": "dft", "energy_above_hull_meV_per_atom": 99, "magnetic_order": "none"}, "notes_on_the_results": {"notes": ["The free electrons' plasma energy is 6.98 eV (7.3 along a, 6.9 along b and 6.8 along c). With the transitions between bands, the lowest plasmon lies at 11.54 eV, where the mean ε₁ rises through zero and ε₂, with the free electrons' part, is 0.16.", "The mean ε₂ of the transitions between bands is already over 1 at 0.3 eV, the lowest energy that is looked at, so no onset is given. A clear window, in which it stays under 1 just above the plasmon, is looked for only where the plasmon lies under 5 eV.", "At 633 nm, depending on the polarisation, it reflects 87% along a, 79% along b and 86% along c, a contrast of 7 points by the unrounded values.", "The absorption of a small sphere of it in water has no strong, clear peak between 0.5 and 5 eV, but rises to 94 μm² per μm³ by 5 eV. The sphere's plasmon needs ε₁ near −3.5 and a small ε₂."]}, "run_times": {"this_property": ["r²SCAN single point with independent-particle optics (10 atoms, 252 k-points, 126-point k-mesh for the optics, 134 bands, k·p interpolation between the k-points): 2.4 min on 4 vCPUs (AMD EPYC)."]}}